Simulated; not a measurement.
{"formula": "Ba2Ti4O9F2", "space_group": "C2/m", "property": "point defect", "of": {"defect": "Cr on Ti's site", "site": ["Ti", "4i", 0.1665, 0, 0.2333]}, "method": {"name": "DD-RSH-CAM supercell at one k-point, with the atoms held where r²SCAN left them after a search in PBEsol, and corrected for its size", "program": "Our DFT code for the hybrid's energies, with VASP 6.6.1 for the search and the defect's orbitals, our DFT code for the band gap and the permittivities, and pydefect 0.10.1 for the correction", "known_error": "Only four levels of V to Ni in semiconductors were checked, which were 0.5 eV from measured ones on average and up to 1.2. Those checks against measurement, and any on this hybrid's levels in the notes, took its energies from VASP, and weren't repeated with our DFT code's, which are used here."}, "notes": ["Only the nearest neighbours are listed, so longer bonds may be left out.", "The remaining notes are on the crystal's structure and ground state.", "The gap in r²SCAN is typically 20 to 30% too narrow, by our tests."], "caution": "Some of these results are doubtful; see the notes after them.", "values": {"host_band_gap_eV": 5.42, "stable_charges": [2, 1, 0, -1], "further_charges_may_be_stable": true, "transition_levels": [{"charges": "+2/+1", "above_valence_band_eV": 0.43, "below_conduction_band_eV": 4.99}, {"charges": "+1/0", "above_valence_band_eV": 1.43, "below_conduction_band_eV": 3.99}, {"charges": "0/-1", "above_valence_band_eV": 1.94, "below_conduction_band_eV": 3.48}]}, "structure": {"cell": {"a": 14.779, "b": 3.906, "c": 10.372, "beta": 133.64}, "sites": [["Ba", "4i", 0.4267, 0, 0.1461], ["Ti", "4i", 0.1182, 0, 0.5467], ["Ti", "4i", 0.1665, 0, 0.2333], ["O", "2a", 0, 0, 0], ["O", "4i", 0.0618, 0, 0.6602], ["O", "4i", 0.1194, 0, 0.35], ["O", "4i", 0.3045, 0, 0.7565], ["O", "4i", 0.3536, 0, 0.4359], ["F", "4i", 0.2154, 0, 0.0759]], "relaxed_in": "r²SCAN", "starting_structure": "a guess, made by putting other elements into another crystal's structure, and relaxing or resizing it with learned potentials"}, "ground_state": {"method": "r²SCAN", "program": "our DFT code", "energy_above_hull_meV_per_atom": 2, "magnetic_order": "none"}, "notes_on_the_results": {"notes": ["Charges from +2 to −4 were calculated, in a supercell of 85 atoms whose images lie 10.4 Å apart. There, at one mean-value k-point, away from Γ, VASP relaxed 39 defect structures with PBEsol, and then, with r²SCAN, the best at each charge that the defect held. A relaxation stops, often at its first step in the second functional, once it is predicted to gain under 4 meV more in the first or 8 meV in the second, and that gain is counted. One that runs out of steps may have up to 50 meV left. The size correction (after Kumagai and Oba) uses a static permittivity of 23 to 61 by axis. Of two sites it is on the one that is lowest at a charge of +2, by 0.24 eV in PBEsol. Its other charges were started only there, and on another site its levels may differ.", "VASP then ran DD-RSH-CAM on eight of the defect's structures and on the perfect cell, with the atoms held. Those are the states that were stable in r²SCAN or might become so, with any other spin that lay lowest in PBEsol but that neither of the two could hold, and the hybrid hasn't tested any other charge. The valence-band top is the perfect cell's highest level, moved by r²SCAN's step from its k-point to the true top, and the gap of 5.4 eV is DD-RSH-CAM's by our DFT code. DD-RSH-CAM's share of exact exchange falls from 100% at short range to 21% at long range, which is the inverse of the crystal's electronic permittivity, and is half way between at 0.3 Å. Where a band edge is made of d levels whose shell isn't full, DD-RSH-CAM's gap can be far too wide: by 1 to 3 eV in the monoxides from MnO to NiO (Liu et al., 2020, J. Phys.: Condens. Matter 32, 015502). In our tests it is 0.7 eV too wide in TiO₂, whose shell is empty, and in LiCoO₂, whose cobalt has no moment, it is 6.5 eV where HSE06 gives 4.2. Our DFT code then ran each of VASP's DD-RSH-CAM supercells again, with its own PAW files, starting from VASP's spins, and sought no other spin. The hybrid's energies and forces, the potentials for its size corrections and the perfect cell's levels are all our DFT code's. VASP's runs give only the shapes and heights of the defect's orbitals, which decide whether a state counts, and the atoms' shares of the spin.", "As the Fermi level rises through the gap, the defect's charge goes from +2 to +1, then 0, then −1. (+2/+1) lies 0.43 eV above the valence-band top and 4.99 eV below the conduction-band bottom. (+1/0) lies 1.43 eV above the valence-band top and 3.99 eV below the conduction-band bottom. (0/−1) lies 1.94 eV above the valence-band top and 3.48 eV below the conduction-band bottom.", "Counting from the valence-band top, the study from r²SCAN's energies, in HSE06's gap of 4.1 eV, has (+2/+1) at 1.32 eV; (+1/0) at 1.97 eV; (0/−1) at 2.29 eV. That puts (+2/+1) 2.79 eV, (+1/0) 2.14 eV and (0/−1) 1.82 eV below HSE06's conduction-band bottom. That study's figures are by VASP.", "At a charge of +2, it has 5 O at 1.62 to 1.92 Å, where Ti had 5 O at 1.76 to 2.01 Å. At a charge of +1, with one unpaired electron and 67% of the atoms' spin on one Cr, it has 5 O at 1.62 to 1.92 Å, where Ti had 5 O at 1.76 to 2.01 Å. At a charge of 0, with two unpaired electrons and 90% of the atoms' spin on one Cr, it has 5 O at 1.72 to 1.98 Å, where Ti had 5 O at 1.76 to 2.01 Å. At a charge of −1, with three unpaired electrons and 98% of the atoms' spin on one Cr, it has 5 O at 1.90 to 1.99 Å and 1 F at 2.03 Å, where Ti had 5 O at 1.76 to 2.01 Å and 1 F at 2.19 Å.", "In DD-RSH-CAM some of the charge is in a band at a charge of −4, so that state is left out.", "At a charge of −2 and −4 the run of a structure that isn't among the stable ones in r²SCAN didn't finish soundly, and is left out.", "At a charge of +1, DD-RSH-CAM leaves a force of 2.2 eV/Å, net of any in the perfect cell, on an atom, so that state might gain up to some tenths of an eV by relaxing.", "Where Cr has a partly filled d or f shell, its levels are less sure, since its structures and spins come from semilocal functionals, and a hybrid too can misplace such a shell. At a charge of −4 a state with two unpaired electrons lay lowest in PBEsol, but had some of its charge in a band. So the one that was kept, with no unpaired electrons, may be an excited state, and that charge more stable than it seems."]}, "run_times": {"this_property": ["Our DFT code, r²SCAN DFPT permittivity and Born charges with their ground state (17 atoms, 48 k-points, further k-points of its own for the field's response): 14 s on 16 vCPUs (AMD EPYC).", "Our DFT code, RPA@r²SCAN dielectric matrix at one q-point with its ground state (17 atoms, 3 k-points, 904 empty bands, 150 eV screening cutoff): 23 s on 16 vCPUs (Intel Xeon).", "Our DFT code, DD-RSH-CAM single point (17 atoms, 60 k-points): 96 s on 16 vCPUs (Intel Xeon).", "Our DFT code, DD-RSH-CAM's screened stand-in single point with band energies (17 atoms, 60 k-points, bands at 6 k-points): 2.2 min on 16 vCPUs (AMD EPYC).", "Our DFT code, r²SCAN single point (17 atoms, 48 k-points): 12 s on 4 vCPUs (Intel Xeon).", "Our DFT code, HSE06 single point with band energies (17 atoms, 60 k-points, bands at 6 k-points): 3.1 min on 16 vCPUs (Intel Xeon).", "Our DFT code, r²SCAN single point with band energies (17 atoms, 81 k-points, bands at 4 k-points): 19 s on 4 vCPUs (AMD EPYC).", "Our DFT code, r²SCAN DFPT Γ-point phonons, permittivity and Born charges with their ground state (17 atoms, 48 k-points, further k-points of its own for the field's response): 38 s on 16 vCPUs (Intel Xeon).", "pydefect, finite-size charge corrections, 49 runs: 2 to 4 s each on 4 vCPUs, summing to 1.9 min.", "Our DFT code, DD-RSH-CAM single point of a supercell, 7 runs (85 atoms, 1 k-point): from 10 min to 32 min (spin-polarised) on 4 vCPUs (Intel Xeon), summing to 2.4 h.", "Its runs, timed or not, include those on the perfect crystal, and the semilocal search for the defect's structures."]}}